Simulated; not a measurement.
{"title": "Selective deposition: HfCl₄ [hafnium tetrachloride] on a layer of the inhibitor SiMe₃(NMe₂) [(dimethylamino)trimethylsilane] on Mo(110), with half a layer of O in threefold hollows (2×1)", "layer": {"each_molecule_binds_by": "SiMe₃(NMe₂) → SiC₃H₉* + C₂H₆N*", "molecules_in_the_full_cell": 2, "molecules_per_nm2": 1.1, "note": "The layer is taken as given here, whether or not it would form and last at a process's temperature."}, "notation": "A star marks what is bound to the surface, and an inhibitor's group is written as its formula in square brackets.", "series": [{"series": "Selective deposition: HfCl₄ [hafnium tetrachloride] on a layer of SiMe₃(NMe₂) [(dimethylamino)trimethylsilane] on each surface", "what_changes": "the surface"}, {"series": "Selective deposition: each precursor on a layer of SiMe₃(NMe₂) [(dimethylamino)trimethylsilane] on Mo(110), with half a layer of O in threefold hollows (2×1)", "what_changes": "the precursor"}, {"series": "Selective deposition: HfCl₄ [hafnium tetrachloride] on a layer of each inhibitor on Mo(110), with half a layer of O in threefold hollows (2×1)", "what_changes": "the inhibitor"}], "method": {"slab": "The slab was cut from the bulk crystal, with 4 atomic layers. The lowest 2 are held at the bulk's places. Its pattern was then repeated in a wider cell. Learned potentials proposed the layer's packing. For this record DFT relaxed all but the 52 held atoms of the slab's 161 (Mo₁₀₄Si₂C₁₀H₃₀N₂O₁₃), in a periodic cell of 13.70 by 14.32 Å at 112° (1.82 nm²) that is 27.5 Å high. Those atoms and that height are the full layer's.", "dft": "Plane-wave PAW DFT, with a cutoff of 540 eV (around which the plane waves fade out), a 2×2 mesh of k-points shifted from Γ by 0.5 and 0.5 of a step, Gaussian smearing of 0.2 eV and a dipole correction. Each gas is one molecule in a box, at the same cutoff. Structures were converged on r²SCAN+rVV10's own forces, to 0.05 eV/Å, or at worst 0.1, unless a doubt says otherwise, by our optimiser, in which a learned potential only chooses the next point. Each energy is then a single point with a search for lower electronic states, magnetic ones included. The values in optB88-vdW and rev-vdW-DF2 are such single points on r²SCAN+rVV10's structures, and not those methods' own minima or saddles.", "search": "The structures were proposed by the potential PET-MAD (PET-MAD-S 1.6, learned from r²SCAN without spin), with D3(BJ) added. For binding, the whole precursor was dropped on the layer from up to 32 starts, and the lowest were briefly annealed with the layer. A reaction's own start counts as bound too, unless the potential's way in to it has a hump that would hinder it. A lower start behind such a hump is noted, or listed as a reaction if it binds by over 1.8 eV. Each search's energies count from the lowest, in DFT, of a few forms of the layer alone, among them any lower one that it had itself made. These reactions were searched, unless a note says otherwise: the sort that is fastest on the clean face and up to two others, at the roomiest places that the layer leaves, and the likeliest of a few sorts of attack on the inhibitor. For each, the precursor was lowered into the layer from up to 32 starts, held with its bonds half made, and annealed. The lowest structures were climbed to saddles, or scanned along those bonds. Where the top was low, the precursor was also drawn back out by stages, to look for a higher point on its way in. DFT then converged the best path's top and its products, but didn't follow the path between them. A saddle has a negative curvature in DFT along the reacting bonds, and may have soft unstable motions besides. Where none was reached, the top is a structure that springs held, without the springs' energy, which can lie above or below the true saddle. Where the way in has a top too, the values are for the one whose free energy at 500 K is estimated to be higher, and each rate takes whichever is higher by its own method and temperature. A second learned potential also annealed some of the best structures, and its structure is used where DFT found that clearly lower. A lower pose or path, or another reaction altogether, may exist.", "states": "All of these are r²SCAN+rVV10's, unless a key names another method. An atom's number is its place in the cell, and a bonded neighbour is any atom within about 1.3 times the sum of the covalent radii, which at a saddle can be a mere contact. Energies count from the surface before the step, with any arriving gas far away. The dipole is the whole cell's, and is positive where its positive end is on top. The room above a site is the mean distance to the inhibitors' nearest heavy atom from points 1.5, 3 and 4.5 Å above it, each counted up to 6 Å. Positions are those of the precursor and the atoms that hold it, with the vacuum along +z.", "rates": "Rates are by transition-state theory, from each named method's energies on r²SCAN+rVV10's structures, with a value for each temperature. The spread is the range of the methods' logarithms. rev-vdW-DF2 and optB88-vdW are close kin, so their agreement shows little. Gases are ideal, with their translation, rigid rotation, symmetry number and spin. Vibrations from the clean face are r²SCAN+rVV10's harmonic ones for the same sort of state without the inhibitor, so they leave out any entropy that crowding takes. Estimated vibrations come from a rule of ours, which turns a gas's rigid motions into soft vibrations and is fitted to calculated ones, so their prefactors are only typical ones. On 919 calculated states, most of them outside that fit, it misses the free energy's thermal part by 12% on average (about 13-fold in a rate at 280 °C), and by far more with bulky ligands, so it's shifted to match a like calculated state where there is one. Every site is taken to cover 0.2 nm², to match the calculated one, to ignore its neighbours and to trap each molecule that strikes it while it's empty. Desorption follows from that by detailed balance. “At once” marks a constant over kT/h, about 10¹³ s⁻¹, where this theory fails and no spread is given. A reaction's rate is how fast an unreacted site is converted for good, if that were its only reaction. A product can fall back until its by-product leaves, or until a further step uses it up, which is assumed to take a second. Only the time that a site spends unreacted is counted, so a rate can exceed that step's. A reaction with no barrier, whose product lies below the bound molecule, is taken straight from the gas, with no wait as that molecule, so its rate is an upper limit. The rate includes the wait for a molecule, so it can't exceed the collisions, and methods that all reach that limit may still differ on the barrier. Tunnelling, other conformers and a weakly bound molecule's free gliding are left out, so the spread isn't the whole error. These are single steps on an ideal face, and not rates of growth."}, "known_errors": ["This method's transition states missed our check against measurements: r²SCAN+rVV10 put 18 of 19, mostly of small molecules on silicon and metals, lower against the gas than experiments do, and was off by 0.38 eV on average (76% of their mean size, or 3.7 decades in a rate at 250 °C), and rev-vdW-DF2 by 0.30 eV (59%). A second check judged r²SCAN+rVV10's mean errors by pass marks that we fixed beforehand. Its measurements are mostly of small molecules, and its desorptions mostly of weakly bound ones, near 200 K. The 55 free-energy barriers to desorption from metals were 22% off, mostly too high, which passes, but is no better than guessing one value for all (rev-vdW-DF2 was 30% off, mostly too low, and misses). Without Au and Ag r²SCAN+rVV10's error is 32%, which would miss. The 31 on bare oxides and graphite were 18% off, which passes (rev-vdW-DF2 was 29% off, and misses). The 20 prefactors of desorption were 1.5 decades off, mostly too high, which only just passes, but is no better than guessing one value for all. The 16 free-energy barriers to a first reaction on metals were 26% off, mostly too low, which misses (rev-vdW-DF2 was 26% off, mostly too low, and misses). The 14 free-energy barriers to a layer's decomposition on metals were 51% off, mostly too high, which misses, and is no better than guessing one value for all (rev-vdW-DF2 was 50% off, and misses). The worst was four times too high, in a perfect layer that left its fragments no free site, and 3 more layers gave no value. The 10 chances that a precursor reacts at a collision were 4.2 decades off, too high in 8, which misses, and is no better than guessing one value for all (rev-vdW-DF2 was 4.0 decades off, too high in 8, and misses). About half of those references are our estimates from the dose that saturates a face, whereas the calculation is for its best site. The 12 chances that H₂ or CH₄ reacts at a collision with a metal were 1.6 decades off, too high in 12, which passes (rev-vdW-DF2 was 1.0 decades off, too high in 10, and passes). The 43 full layers' densities were 27% off, which misses. On metals the outcome was right for 42 of 43 molecules that react on heating, and 18 of 27 that leave whole, which misses. Another 5 of its slowest cases hadn't ended. No rate was checked for a precursor of Mo, Ru or Hf, on a native oxide, or for any precursor on a layer.", "The layer is one packing in a small periodic cell, on an ideal slab, and a missing molecule repeats in every cell. A real layer has a range of gaps, and boundaries and dirt, and can spread aside to make room. A co-reactant can also change it, as by hydrolysing a silane's remaining ligands. So these numbers don't say whether a real film grows. No barrier in a layer has been checked against a measurement.", "Forty cases on layers were searched again, from another seed and with twice the effort. In r²SCAN+rVV10, 76 bound states moved by 0.06 eV on average (5% of the binding), and three were lower by 0.2 to 0.9 eV. 126 reactions' tops moved by 0.15 eV (13% of their mean distance from the gas's level): 12 were lower by 0.2 to 1.3 eV, and 14 higher by 0.2 to 1.0. So the fastest rate at 250 °C moved over a hundredfold on 17 of 75 faces. Both searches share their potentials and their rules for sites, and can miss the same path.", "Outside the rates, energies are electronic ones, extrapolated to no smearing, with no zero-point, thermal or entropy terms and no spin–orbit coupling. They hold for this slab and coverage, and the slab's size wasn't varied for this case.", "These are calculated steps on ideal slabs, and no forecast of whether or where a film grows, even where the methods agree. A rule that we built on such steps called 22 of 50 published cases of selective deposition rightly (44%), where always saying “no selectivity” gets 25."], "doubts": ["The pattern of O is borrowed from W(110)."], "on_the_full_layer": {"the_layer_alone": {"room_above_the_roomiest_site_Å": 3.6, "work_function_eV": 3.79, "dipole_e_Å": 0.98}, "binding": {"value": {"quantity": "adsorption energy of the whole precursor, which is negative where it binds", "eV": {"r²SCAN+rVV10": -1.4, "optB88-vdW": -1.28, "rev-vdW-DF2": -1.08}, "agreement": "The slab's 3 methods with dispersion agree on the sign, and span 0.32 eV, or 23% of r²SCAN+rVV10's value."}, "held_by": "bonding of its Hf to the face's O, bonding of its Cl to the face's Mo and bonding of its Hf to the face's Mo", "shortest_distances_Å": {"its Cl to the face's Mo": 2.59, "its Hf to the face's O": 2.05}, "height_of_its_Hf_above_the_undisturbed_layer's_highest_heavy_atom_Å": -0.5, "bader_charge_of_the_bound_molecule_e": -0.05}, "reactions": [{"sort": "scission of its Hf–Cl bond", "equation": "HfCl₄ → HfCl₃* + Cl*", "outcome": "No barrier to the change of bonds was calculated, since in the learned potential this path's top lay over 0.4 eV under the gas, and the precursor didn't stay whole at its start.", "doubts": ["Some of these results are doubtful; see the notes after them."], "values": [{"quantity": "reaction energy with all the products on the surface, from the layer and the gas apart", "eV": {"r²SCAN+rVV10": -1.84, "optB88-vdW": -1.58, "rev-vdW-DF2": -1.43}, "agreement": "The slab's 3 methods with dispersion agree on the sign, and span 0.41 eV, or 22% of r²SCAN+rVV10's value."}], "states": [{"state": "the products on the surface", "energy_eV": -1.84, "lengths_Å": {"Hf162–Cl163": 3.21, "Cl163–Mo93": 4.09}, "height_of_its_Hf_above_the_undisturbed_layer's_highest_heavy_atom_Å": -0.9, "bonded_neighbours_Å": {"Mo93": "O106 2.02, O105 2.05, 10 Mo at 2.62 to 3.16", "Hf162": "O107 2.07, O115 2.21, Cl166 2.35, Cl164 2.36, Cl165 2.38, Mo94 3.32, Mo81 3.41", "Cl163": "Mo81 2.49, Mo95 2.61, Mo83 2.62"}, "bader_charges_e": {"Mo93": 0.66, "Hf162": 2.48, "Cl163": -0.61}, "work_function_eV": 4.47, "dipole_e_Å": 0.29}], "notes_on_the_results": {"doubts": ["Its product is a lower form that another search met, perhaps at another place, and no path to that form was searched."]}}, {"sort": "the reaction of a pose as DFT relaxed it", "equation": "HfCl₄ → its products* (Hf–Cl parted)", "outcome": "A pose that the learned potential had reached from the gas, with springs keeping the precursor whole, reacted as DFT relaxed it. No barrier before that pose was searched for.", "values": [{"quantity": "reaction energy with all the products on the surface, from the layer and the gas apart", "eV": {"r²SCAN+rVV10": -1.84, "optB88-vdW": -1.58, "rev-vdW-DF2": -1.43}, "agreement": "The slab's 3 methods with dispersion agree on the sign, and span 0.41 eV, or 22% of r²SCAN+rVV10's value."}], "states": [{"state": "the products on the surface", "energy_eV": -1.84, "height_of_its_Hf_above_the_undisturbed_layer's_highest_heavy_atom_Å": -0.9, "bonded_neighbours_Å": {"Hf162": "O107 2.07, O115 2.21, Cl166 2.35, Cl164 2.36, Cl165 2.38, Mo94 3.32, Mo81 3.41"}, "bader_charges_e": {"Hf162": 2.48}, "work_function_eV": 4.47, "dipole_e_Å": 0.29}], "positions_Å": {"the products on the surface": "Mo81 0.10 0.05 12.65; Mo83 2.69 -1.00 12.71; Mo94 -1.87 -2.05 12.62; Mo95 1.82 2.08 12.73; O107 -0.39 -1.62 13.97; O115 -2.71 -0.61 13.98; Hf162 -1.29 -0.81 15.65; Cl163 1.54 0.33 14.65; Cl164 -3.16 -1.70 16.78; Cl165 0.36 -1.88 16.99; Cl166 -0.91 1.20 16.81"}}], "not_searched": ["No further reaction was searched, since in the learned potential the precursor reacts freely with the face itself."], "rates": {"celsius": [150, 250, 350], "gas_pressure_Pa": 10, "log10_collisions_with_a_site_per_second": [4.2, 4.1, 4.1], "the_whole_molecule": {"vibrations": "estimated", "entropy_of_adsorption_J_per_mol_K_at_250_C_and_1_bar": -181, "desorption": {"log10_prefactor_per_second_at_250_C": 17.4, "arrhenius_activation_energy_eV_at_250_C": {"r²SCAN+rVV10": 1.28, "rev-vdW-DF2": 0.97, "optB88-vdW": 1.17}, "log10_rate_constant_per_second": {"r²SCAN+rVV10": [2.0, 5.0, 7.0], "rev-vdW-DF2": [5.8, 8.0, 9.5], "optB88-vdW": [3.4, 6.1, 7.9], "spread": [3.8, 3.0, 2.5]}}, "log10_share_of_sites_taken_if_it_did_not_react": {"r²SCAN+rVV10": [0.0, -0.9, -2.9], "rev-vdW-DF2": [-1.6, -3.9, -5.4], "optB88-vdW": [-0.1, -2.0, -3.8], "spread": [1.6, 3.0, 2.5]}}, "reactions": [{"equation": "HfCl₄ → HfCl₃* + Cl*", "note": "No barrier was found on the path to its product. By r²SCAN+rVV10 at 250 °C its product mostly falls back, so its rate rests on the assumed further step, and would be higher if that is quicker.", "vibrations": "from the clean face and estimated", "log10_rate_of_first_reaching_its_product_per_site_per_second": {"r²SCAN+rVV10": [4.2, 4.1, 4.1], "rev-vdW-DF2": [4.2, 4.1, 4.1], "optB88-vdW": [4.2, 4.1, 4.1], "spread": [0.0, 0.0, 0.0]}, "log10_rate_per_site_per_second_if_it_were_the_only_reaction": {"r²SCAN+rVV10": [4.2, 3.3, 0.7], "rev-vdW-DF2": [2.5, -0.5, -2.6], "optB88-vdW": [3.9, 0.9, -1.4], "spread": [1.7, 3.8, 3.3]}}, {"equation": "HfCl₄ → its products* (Hf–Cl parted)", "note": "No barrier was found on the path to its product. By r²SCAN+rVV10 at 250 °C its product mostly falls back, so its rate rests on the assumed further step, and would be higher if that is quicker.", "vibrations": "estimated", "log10_rate_of_first_reaching_its_product_per_site_per_second": {"r²SCAN+rVV10": [4.2, 4.1, 4.1], "rev-vdW-DF2": [4.2, 4.1, 4.1], "optB88-vdW": [4.2, 4.1, 4.1], "spread": [0.0, 0.0, 0.0]}, "log10_rate_per_site_per_second_if_it_were_the_only_reaction": {"r²SCAN+rVV10": [4.2, 3.3, 0.7], "rev-vdW-DF2": [2.5, -0.5, -2.6], "optB88-vdW": [3.9, 0.9, -1.4], "spread": [1.7, 3.8, 3.3]}}]}}, "on_the_layer_with_one_molecule_missing": {"the_layer_alone": {"room_above_the_roomiest_site_Å": 5.9, "work_function_eV": 4.34, "dipole_e_Å": 0.42}, "binding": {"value": {"quantity": "adsorption energy of the whole precursor, which is negative where it binds", "eV": {"r²SCAN+rVV10": -2.59, "optB88-vdW": -2.33, "rev-vdW-DF2": -2.17}, "agreement": "The slab's 3 methods with dispersion agree on the sign, and span 0.42 eV, or 16% of r²SCAN+rVV10's value."}, "held_by": "bonding of its Hf to the face's O, bonding of its Hf to the face's Mo and bonding of its Cl to the face's Mo", "shortest_distances_Å": {"its Hf to the face's Mo": 3.15, "its Hf to the face's O": 2.13}, "height_of_its_Hf_above_the_undisturbed_layer's_highest_heavy_atom_Å": -0.9, "bader_charge_of_the_bound_molecule_e": -0.02}, "reactions": [{"sort": "scission of its Hf–Cl bond", "equation": "HfCl₄ → HfCl₃* + Cl*"}, {"sort": "the reaction of a pose as DFT relaxed it", "equation": "HfCl₄ → its products* (Hf–Cl parted)", "outcome": "A pose that the learned potential had reached from the gas, with springs keeping the precursor whole, reacted as DFT relaxed it. No barrier before that pose was searched for.", "values": [{"quantity": "reaction energy with all the products on the surface, from the layer and the gas apart", "eV": {"r²SCAN+rVV10": -2.88, "optB88-vdW": -2.46, "rev-vdW-DF2": -2.42}, "agreement": "The slab's 3 methods with dispersion agree on the sign, and span 0.46 eV, or 16% of r²SCAN+rVV10's value."}], "states": [{"state": "the products on the surface", "energy_eV": -2.88, "height_of_its_Hf_above_the_undisturbed_layer's_highest_heavy_atom_Å": -1.3, "bonded_neighbours_Å": {"Hf140": "O108 2.00, O110 2.03, Cl143 2.34, Cl142 2.47, Cl144 2.50, Mo84 3.00, Mo97 3.11, Mo82 3.17"}, "bader_charges_e": {"Hf140": 2.42}, "work_function_eV": 4.52, "dipole_e_Å": 0.24}], "positions_Å": {"the products on the surface": "Mo82 3.76 4.18 12.73; Mo83 2.58 -1.04 12.70; Mo84 6.28 3.12 12.64; Mo86 5.20 -1.99 12.68; Mo97 4.31 0.97 12.66; Mo98 7.90 5.13 12.66; Hf140 4.87 2.60 15.24; Cl141 4.01 -0.70 14.71; Cl142 3.94 4.88 15.29; Cl143 4.72 1.76 17.42; Cl144 7.13 3.68 15.15"}}], "not_searched": ["No further reaction was searched, since in the learned potential the precursor reacts freely with the face itself."], "rates": {"celsius": [150, 250, 350], "gas_pressure_Pa": 10, "log10_collisions_with_a_site_per_second": [4.2, 4.1, 4.1], "the_whole_molecule": {"vibrations": "estimated", "entropy_of_adsorption_J_per_mol_K_at_250_C_and_1_bar": -181, "desorption": {"log10_prefactor_per_second_at_250_C": 17.4, "arrhenius_activation_energy_eV_at_250_C": {"r²SCAN+rVV10": 2.47, "rev-vdW-DF2": 2.06, "optB88-vdW": 2.22}, "log10_rate_constant_per_second": {"r²SCAN+rVV10": [-12.1, -6.5, -2.6], "rev-vdW-DF2": [-7.2, -2.5, 0.7], "optB88-vdW": [-9.1, -4.0, -0.6], "spread": [4.9, 4.0, 3.3]}}, "log10_share_of_sites_taken_if_it_did_not_react": {"r²SCAN+rVV10": [0.0, 0.0, 0.0], "rev-vdW-DF2": [0.0, 0.0, 0.0], "optB88-vdW": [0.0, 0.0, 0.0], "spread": [0.0, 0.0, 0.0]}}, "reactions": [{"equation": "HfCl₄ → HfCl₃* + Cl*"}, {"equation": "HfCl₄ → its products* (Hf–Cl parted)", "note": "No barrier was found on the path to its product, so its rate is an upper limit.", "vibrations": "estimated", "log10_chance_that_a_colliding_molecule_reacts_before_it_leaves": {"r²SCAN+rVV10": [0.0, 0.0, 0.0], "rev-vdW-DF2": [0.0, 0.0, 0.0], "optB88-vdW": [0.0, 0.0, 0.0], "spread": [0.0, 0.0, 0.0]}, "log10_rate_per_site_per_second_if_it_were_the_only_reaction": {"r²SCAN+rVV10": [4.2, 4.1, 4.1], "rev-vdW-DF2": [4.2, 4.1, 4.1], "optB88-vdW": [4.2, 4.1, 4.1], "spread": [0.0, 0.0, 0.0]}}]}}, "run_times": ["annealing of the layer with the learned potential PET-MAD and D3(BJ), 2 runs (139 to 161 atoms): 350 to 442 s each on 16 vCPUs (AMD EPYC, Intel Xeon).", "search for the precursor's poses on the layer with the learned potential PET-MAD and D3(BJ), 2 runs (144 to 166 atoms): 678 to 746 s each on 16 vCPUs (AMD EPYC, Intel Xeon).", "search for the precursor's reaction in the layer with the learned potential PET-MAD and D3(BJ), 2 runs (144 to 166 atoms): 1,709 to 2,827 s each on 16 vCPUs (Intel Xeon).", "r²SCAN+rVV10 relaxation of a molecule in the DFT code, with the learned potential PET-MAD choosing the steps (5 atoms): 19 s on 8 vCPUs (AMD EPYC).", "r²SCAN+rVV10 single point of a molecule in the DFT code, with a search for lower electronic states (5 atoms): 35 s on 8 vCPUs (AMD EPYC).", "r²SCAN+rVV10 relaxation, with the learned potential PET-MAD choosing the steps, 10 runs (139 to 166 atoms): 194 to 1,300 s each on 16 vCPUs (AMD EPYC, Intel Xeon).", "anneals by molecular dynamics, and relaxations with a learned potential, and not DFT, 3 runs (144 to 166 atoms): 114 to 169 s each on one shared H100.", "a run of the DFT code that needed more memory, 3 runs (166 atoms): 651 to 1,867 s each on 16 vCPUs (AMD EPYC, Intel Xeon).", "r²SCAN+rVV10 single point, with a search for lower electronic states, 3 runs (166 atoms): 603 to 2,246 s each on 32 vCPUs (Intel Xeon).", "r²SCAN+rVV10 single point, with a search for lower electronic states, 6 runs (139 to 161 atoms): 1,093 to 3,733 s each on 16 vCPUs (AMD EPYC, Intel Xeon).", "rev-vdW-DF2 single point, with a search for lower electronic states, 9 runs (139 to 166 atoms): 564 to 2,716 s each on 16 vCPUs (AMD EPYC, Intel Xeon).", "optB88-vdW single point, with a search for lower electronic states, 9 runs (139 to 166 atoms): 626 to 2,199 s each on 16 vCPUs (AMD EPYC, Intel Xeon).", "rev-vdW-DF2 single point of a molecule in the DFT code, with a search for lower electronic states (5 atoms): 25 s on 8 vCPUs (AMD EPYC).", "optB88-vdW single point of a molecule in the DFT code, with a search for lower electronic states (5 atoms): 25 s on 8 vCPUs (AMD EPYC).", "r²SCAN+rVV10 search for a saddle in the DFT code, with the learned potential PET-MAD choosing the steps (144 atoms): 2,803 s on 16 vCPUs (Intel Xeon)."]}